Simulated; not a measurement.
{"formula": "Sr4Bi2O", "space_group": "I4/mmm", "property": "point defect", "of": {"defect": "Bi vacancy"}, "method": {"name": "DD-RSH-CAM supercell at one k-point, with the atoms held where r²SCAN+rVV10 left them after a search in PBEsol, and corrected for its size", "program": "VASP 6.6.1, with our DFT code for the band gap and the permittivities, and pydefect 0.10.1 for the correction", "known_error": "Seven anion vacancies' levels were 0.2 eV from measured ones on average."}, "notes": ["The remaining notes are on the crystal's structure and ground state.", "Without spin–orbit coupling, the gap in r²SCAN+rVV10 of a compound of Pb, Bi or Po can be far wider than the real one, as it is in PbTe and Bi₂Te₃.", "With spin–orbit coupling a gap in r²SCAN+rVV10 is usually too narrow, so it needn't be nearer the real one than the gap without."], "caution": "Some of these results are doubtful; see the notes after them.", "values": {"host_band_gap_eV": 1.52, "stable_charges": [2, 1, 0], "transition_levels": [{"charges": "+2/+1", "above_valence_band_eV": 0.58, "below_conduction_band_eV": 0.94}, {"charges": "+1/0", "above_valence_band_eV": 1.52, "below_conduction_band_eV": 0.0, "kind": "shallow donor"}]}, "structure": {"cell": {"a": 5, "c": 17.445}, "sites": [["Sr", "4c", 0, 0.5, 0], ["Sr", "4e", 0, 0, 0.1668], ["Bi", "4e", 0, 0, 0.361], ["O", "2a", 0, 0, 0]], "relaxed_in": "r²SCAN+rVV10", "starting_structure": "a calculated one from the Open Quantum Materials Database"}, "ground_state": {"method": "r²SCAN+rVV10", "program": "our DFT code", "energy_above_hull_meV_per_atom": 0, "magnetic_order": "none"}, "notes_on_the_results": {"notes": ["By its imaginary polar vibration the perfect crystal would distort at 0 K, and these numbers are for the undistorted form.", "Charges from +3 to −1 were calculated, in a supercell of 56 atoms whose images lie 10.0 Å apart. There, at one mean-value k-point, away from Γ, VASP relaxed twelve defect structures with PBEsol, and then, with r²SCAN+rVV10, the best at each charge that the defect held. A relaxation stops, often at its first step in the second functional, once it is predicted to gain under 4 meV more in the first or 8 meV in the second, and that gain is counted. One that runs out of steps may have up to 50 meV left. The size correction (after Kumagai and Oba) uses a static permittivity taken as 18 to over 200 by axis. In our DFT code's perturbation theory with r²SCAN a polar vibration is imaginary, at 34i cm⁻¹, so the crystal has no static permittivity of its own, and that vibration is taken as real and very soft.", "VASP then ran DD-RSH-CAM on five of the defect's structures and on the perfect cell, with the atoms held. Those are the states that were stable in r²SCAN or might become so, and the hybrid hasn't tested any other charge. The valence-band top is the perfect cell's highest level, moved by r²SCAN's step from its k-point to the true top, and the gap of 1.5 eV is DD-RSH-CAM's by our DFT code. These values leave out spin–orbit coupling, which narrows the ground state's gap by 0.51 eV. DD-RSH-CAM's share of exact exchange falls from 100% at short range to 12% at long range, which is the inverse of the crystal's electronic permittivity, and is half way between at 0.4 Å.", "As the Fermi level rises through the gap, the defect's charge goes from +2 to +1, then 0. (+2/+1) lies 0.58 eV above the valence-band top and 0.94 eV below the conduction-band bottom. (+1/0) is shallow: no deeper state of its electron was found, and a hydrogen-like model with a calculated band mass of 0.25 free-electron masses binds it by under 0.01 eV. No negative state was found to be stable in the gap (though the crossing (+1/−1) lies only 0.28 eV inside the conduction band).", "Counting from the valence-band top, the study from r²SCAN+rVV10's energies, in HSE06's gap of 1.4 eV, has (+2/+1) at 0.48 eV; (+1/0) shallow, under 0.01 eV from the conduction-band bottom by a hydrogen-like model. That puts (+2/+1) 0.94 eV below HSE06's conduction-band bottom.", "At a charge of +2, with one unpaired electron, its 9 nearest Sr (at first 3.39 to 3.57 Å away) move about 0.1 Å outwards. At a charge of +1, its 9 nearest Sr (at first 3.39 to 3.57 Å away) move by up to 0.1 Å outwards and 0.4 Å inwards.", "A shallow level's depth isn't the hybrid's own, since the model takes its mass and permittivity from the study in r²SCAN. In our tests on nine oxides of Zn, Cd or main-group metals, DD-RSH-CAM's gap was always wider than the measured one, by 0.7 eV on average. So this gap may be too wide, and levels may lie nearer one edge or both than is given."]}, "run_times": {"this_property": ["Our DFT code, r²SCAN DFPT permittivity and Born charges with their ground state (7 atoms, 100 k-points, further k-points of its own for the field's response): 26 s on 16 vCPUs (AMD EPYC).", "Our DFT code, RPA@r²SCAN dielectric matrix at one q-point with its ground state (7 atoms, 9 k-points, 910 empty bands, 150 eV screening cutoff): 17 s on 16 vCPUs (Intel Xeon).", "Our DFT code, DD-RSH-CAM single point (7 atoms, 64 k-points): 34 s on 16 vCPUs (Intel Xeon).", "Our DFT code, r²SCAN single point, 2 runs (7 atoms): 9 s (75 k-points) and 10 s (243 k-points) on 4 vCPUs (AMD EPYC).", "Our DFT code, r²SCAN single point with band energies, 4 runs (7 atoms, 75 k-points): from 5 s (bands at 6 k-points) to 10 s (bands at 50 k-points) on 4 vCPUs (AMD EPYC), summing to 28 s.", "Our DFT code, HSE06 single point (7 atoms, 64 k-points): 39 s on 16 vCPUs (Intel Xeon).", "Our DFT code, r²SCAN single point with band energies (7 atoms, 147 k-points, bands at 4 k-points): 8 s on 4 vCPUs (Intel Xeon).", "Our DFT code, r²SCAN DFPT Γ-point phonons, permittivity and Born charges with their ground state (7 atoms, 100 k-points, further k-points of its own for the field's response): 56 s on 16 vCPUs (Intel Xeon).", "Our DFT code, r²SCAN DFPT Γ-point phonons with their ground state (7 atoms, 392 k-points): 22 s on 16 vCPUs (AMD EPYC).", "pydefect, finite-size charge corrections, 17 runs: 2 to 4 s each on 4 vCPUs, summing to 39 s.", "Its runs, timed or not, include those on the perfect crystal, and the semilocal search for the defect's structures."]}}